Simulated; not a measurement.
{"formula": "GeBi2Po4", "space_group": "R-3m", "property": "one free layer's structure and bands, and the energy to peel it off the crystal", "method": {"name": "r²SCAN+rVV10, with HSE06 for the gap that is marked so", "program": "dft", "known_error": "In our tests its exfoliation energies lay within the wide scatter of measurements for three crystals and 35% under the one measurement for a fourth, the gaps of 11 monolayers were on average a fifth narrower than tunnelling spectra give on a substrate (which itself narrows them), and the ionisation energies of three dichalcogenides were within 0.15 eV of the usual values on a substrate, so that with the narrow gaps their affinities came out 0.4 to 0.6 eV too large, while wide-gap BN's ionisation energy was 1.5 eV too small. Those tests were all without HSE06."}, "notes": ["The layer's other figures leave out spin–orbit coupling.", "The layer was relaxed with about 14 Å of vacuum between its images, keeping its symmetry, and wasn't tested for distortions or unstable vibrations. Its cell is converged to about 0.3% by its stress, with any steps made between relaxations in fixed cells.", "The space group and the ground state are the bulk crystal's, as are the sizes of the errors in the later notes, though their warnings about the method hold for the layer too.", "The remaining notes are on the crystal's structure and ground state.", "Nearly all the compounds of Po from which the hull is built are copies of like elements' compounds, so a missing competing phase is likelier than usual.", "Without spin–orbit coupling, the gap in r²SCAN+rVV10 of a compound of Pb, Bi or Po can be far wider than the real one, as it is in PbTe and Bi₂Te₃.", "With spin–orbit coupling a gap in r²SCAN+rVV10 is usually too narrow, so it needn't be nearer the real one than the gap without."], "caution": "Some of these results are doubtful; see the notes after them.", "structure": {"free_layer": {"layer_group_in_its_standard_setting": "p-3m1", "cell": {"a": 4.405, "b": 4.405, "gamma": 120.0}, "columns": ["element", "x", "y", "height_Å"], "atoms": [["Ge", 0.0, 0.0, 0.0], ["Bi", 0.6667, 0.3333, -3.856], ["Bi", 0.3333, 0.6667, 3.856], ["Po", 0.0, 0.0, -5.67], ["Po", 0.3333, 0.6667, -1.708], ["Po", 0.6667, 0.3333, 1.708], ["Po", 0.0, 0.0, 5.67]], "relaxed_in": "r²SCAN+rVV10"}, "bulk_crystal": {"cell": {"a": 4.44, "c": 42.002}, "sites": [["Ge", "3a", 0, 0, 0], ["Bi", "6c", 0, 0, 0.4241], ["Po", "6c", 0, 0, 0.1341], ["Po", "6c", 0, 0, 0.2931]], "relaxed_in": "r²SCAN+rVV10", "starting_structure": "a guess, made by putting other elements into another crystal's structure, with its cell estimated from like compounds, by learned potentials and a fit to DFT's volumes"}}, "values": {"exfoliation_energy_meV_per_Å2": 24.7, "exfoliation_energy_meV_per_atom": 60, "layer_band_gap_eV": 0.65, "layer_gap_is_direct": false, "layer_least_direct_gap_eV": 0.87, "layer_valence_top_at": "a point 0.3 of the way from Γ to K", "layer_conduction_bottom_at": "Γ", "layer_band_gap_hse06_eV": 0.77, "layer_band_gap_with_spin_orbit_eV": 0.0, "layer_ionisation_energy_eV": 4.82, "layer_electron_affinity_eV": 4.16, "layer_magnetic_order": "none", "layer_thickness_between_outermost_nuclei_Å": 11.34, "layer_strain_when_freed_percent": -0.8, "layer_spacing_in_the_crystal_Å": 14.0, "shortest_contact_between_layers_Å": 3.75}, "ground_state": {"method": "r²SCAN+rVV10", "program": "dft", "energy_above_hull_meV_per_atom": 32, "magnetic_order": "none"}, "notes_on_the_results": {"notes": ["Where the edges lie is less sure than the gap, since other valleys may come close.", "In HSE06, by the DFT code, at the same positions and without spin–orbit coupling, the layer's gap is 0.77 eV, indirect by 0.27 eV. The crystal's gap in HSE06 is 0.28 eV.", "In the DFT code's r²SCAN+rVV10, the layer's gap is none, or under 0.05 eV, with spin–orbit coupling and 0.65 eV without. The coupling may have inverted the bands, which wasn't tested.", "The shortest contact between the crystal's layers is Po–Po, which may be partly a chemical bond, unlike those in the van der Waals crystals of our tests.", "The remaining notes are on the crystal's structure and ground state.", "Spin–orbit coupling takes the ground state's density of states at the Fermi level from 0.00 to 0.14 per eV per atom."]}, "run_times": {"this_property": ["r²SCAN+rVV10 single point, 7 runs (7 atoms): from 27 s (36 k-points, cell with vacuum) to 55 s (147 k-points) on 4 vCPUs (Intel Xeon), summing to 4.7 min.", "r²SCAN+rVV10 single point (7 atoms, 147 k-points): 24 s on 16 vCPUs (Intel Xeon).", "r²SCAN+rVV10 relaxation in a fixed cell, 3 runs (7 atoms, 49 k-points, cell with vacuum): from 61 s (3 steps) to 1.9 min (4 steps) on 4 vCPUs (Intel Xeon), summing to 4.5 min.", "r²SCAN+rVV10 single point with band energies, 12 runs (7 atoms, 49 k-points, cell with vacuum): from 19 s (bands at 11 k-points) to 59 s (bands at 39 k-points) on 4 vCPUs (Intel Xeon), summing to 7.8 min.", "HSE06 single point with band energies, 5 runs (7 atoms): from 80 s (100 k-points, bands at 3 k-points) to 2.0 min (100 k-points, bands at 6 k-points) on 16 vCPUs (Intel Xeon), summing to 8.4 min.", "r²SCAN+rVV10+SOC single point with band energies (7 atoms, 36 k-points, bands at 12 k-points, cell with vacuum): 78 s on 16 vCPUs (Intel Xeon).", "Together these used 3.8 vCPU-hours."]}}